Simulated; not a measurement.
{"formula": "BaCoGe", "space_group": "P4/nmm", "property": "magnetic ground state among collinear orders", "method": {"name": "r²SCAN+rVV10", "program": "dft", "known_error": "On metals of V to Ni other than oxides and halides in our tests, it told rightly whether a magnet has a net moment or is an antiferromagnet in 82 of 96, made strong magnets' net moments 14% too large on average, and gave moments to 13 of 22 that have no magnetic order. Its competing phases and elements may have used any of our builds. Put on one zero, their energies agreed within 0.13 meV per atom in nine of ten, but about one magnetic run in fifty ended in another state."}, "notes": ["The moments are spins alone, and a site's is that within a sphere whose radius is about 0.4 of its atom's shortest bond.", "r²SCAN puts the magnetic metals Cr, Fe and Co too low in energy beside many of their compounds, so one that has been made can seem unstable, most of all where that element is among its competing phases.", "Plain r²SCAN's moments in the antiferromagnetic metals that we tested were about right where the measured ones are large, but 1 to 2 μB too high where those are about 2 μB or less. Plain r²SCAN also gives moments, small or large, to many metals that have no magnetic order."], "caution": "Some of these results are doubtful; see the notes after them.", "values": {"magnetic_order": "antiferromagnetic", "kind_of_order_is_decided_in_this_method": true, "net_moment_μB_per_formula_unit": 0.0, "site_moments_μB": {"Co": [1.44, -1.44]}, "list_of_orders": [{"order": "the ground state's order (spins opposed in half of the Co–Co pairs at 2.91 Å, all at 4.11 Å and none at 9.85 Å)", "energy_meV_per_magnetic_atom": -96}, {"order": "spins opposed in half of the Co–Co pairs at 2.91 Å, all at 4.11 Å and all at 9.85 Å", "energy_meV_per_magnetic_atom": -87}, {"order": "spins opposed in all of the Co–Co pairs at 2.91 Å, none at 4.11 Å and none at 9.85 Å", "energy_meV_per_magnetic_atom": -34}, {"order": "spins opposed in half of the Co–Co pairs at 2.91 Å, half at 4.11 Å and none at 9.85 Å (0.9 μB on Co)", "energy_meV_per_magnetic_atom": -11.6}, {"order": "parallel spins (0.1 μB on Co)", "energy_meV_per_magnetic_atom": 0}]}, "structure": {"origin_choice": 2, "cell": {"a": 4.112, "c": 9.851}, "sites": [["Ba", "2c", 0.25, 0.25, 0.2864], ["Co", "2a", 0.75, 0.25, 0], ["Ge", "2c", 0.25, 0.25, 0.8803]], "relaxed_in": "r²SCAN+rVV10", "starting_structure": "a calculated one from the Alexandria database"}, "ground_state": {"method": "r²SCAN+rVV10", "program": "dft", "energy_above_hull_meV_per_atom": 137}, "notes_on_the_results": {"notes": ["By their coarse meshes of k-points, the list's energies can be several meV off.", "Spins are opposed in half of the Co–Co pairs at 2.91 Å and in all at 4.11 Å. The spins form alternating (110) layers, 2.9 Å apart.", "This is the lowest state found from 17 collinear starts. The list's distances and energies, per Co, are from rougher runs with fewer k-points, on one structure close to the final one. With the two compared states relaxed and with the full k-points, this state lies 56 meV per Co below parallel spins.", "In its magnetic order, a distortion strains the crystal by up to 1.1%, which is averaged out in the structure that is given."]}}